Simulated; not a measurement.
{"formula": "Tl2Sc2SnS6", "space_group": "C2/m", "property": "spin–orbit splittings at the band edges", "method": {"name": "r²SCAN with spin–orbit coupling", "program": "dft", "known_error": "In our tests on 11 semiconductors with no atom heavier than tellurium, r²SCAN's split-off energies were typically 5% under the measured ones (in Carrier and Wei, arXiv:cond-mat/0403409), while its gaps are usually too narrow, and its spin splittings have had only one test against measurement (Sakano et al., arXiv:1205.3005)."}, "notes": ["The bands, and so the gap, were made self-consistent with spin–orbit coupling, with no atom moved.", "The crystal has an inversion, which with time reversal keeps every level twofold, so no band's spins are split.", "Coordinates of k are in the reciprocal axes of the conventional cell.", "The remaining notes are on the crystal's structure and ground state.", "Without spin–orbit coupling, a narrow gap in r²SCAN+rVV10 of a compound of Sb, Te, Hg or Tl can be too wide as well as too narrow."], "structure": {"cell": {"a": 6.459, "b": 11.214, "c": 7.849, "beta": 106.27}, "sites": [["Tl", "4g", 0, 0.1685, 0], ["Sc", "4h", 0, 0.3316, 0.5], ["Sn", "2c", 0, 0, 0.5], ["S", "4i", 0.2648, 0, 0.311], ["S", "8j", 0.2314, 0.1644, 0.6902]], "relaxed_in": "r²SCAN+rVV10", "starting_structure": "a calculated one from the Alexandria database"}, "values": {"r²SCAN_gap_without_the_coupling_eV": 0.78, "r²SCAN_gap_with_the_coupling_eV": 0.75, "valence_top_at": "near k = (0, 0.17, 0.5)", "conduction_bottom_at": "near k = (0.66, 0.01, −0.5)", "valence_spin_splitting_meV": 0, "valence_spin_splitting_coefficient_α_eV_Å": 0, "conduction_spin_splitting_meV": 0, "conduction_spin_splitting_coefficient_α_eV_Å": 0}, "ground_state": {"method": "r²SCAN+rVV10", "program": "dft", "energy_above_hull_meV_per_atom": 26, "magnetic_order": "none"}, "notes_on_the_results": {"notes": ["Without the coupling, neither edge is a threefold level that lies clear of the other bands, so no split-off energy is given."]}, "run_times": {"this_property": ["r²SCAN single point, 2 runs (11 atoms): 11 s (40 k-points) and 25 s (180 k-points) on 4 vCPUs (Intel Xeon).", "r²SCAN single point with band energies (11 atoms, 80 k-points, bands at 168 k-points): 13 s on 16 vCPUs (Intel Xeon).", "r²SCAN single point with band energies, 2 runs (11 atoms, 80 k-points): 15 s (bands at 8 k-points) and 19 s (bands at 24 k-points) on 4 vCPUs (Intel Xeon).", "r²SCAN+SOC single point with band energies (11 atoms, 80 k-points, with a search for the band edges over many further k-points): 19 s on 16 vCPUs (Intel Xeon).", "Together these used 13 vCPU-minutes."]}}